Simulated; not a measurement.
{"material": "amorphous Zr₆₄Al₁₇Sr₁₄La₅ oxynitride with 38% N", "nominal_atomic_percent": {"Al": 6.88, "La": 2.02, "N": 22.62, "O": 36.9, "Sr": 5.67, "Zr": 25.9}, "how_its_cells_were_made": "The learned potential PET-MAD-S 1.6 cooled 6 melts of about 102 atoms (starting temperature 3800 to 4200 K) at 84 to 93 K/ps, with its pressure corrected to DFT's, to 45% of their starting temperature, and then to 300 K in a few ps. VASP, in r²SCAN+rVV10 without spin, then relaxed each glass's atoms and volume at 0 K. Springs kept the hot anions from pairing. So fast a quench leaves more disorder than a real glass has, and the composition may really crystallise or unmix.", "cells": 6, "density": {"method": "The volume that VASP's r²SCAN+rVV10 gave after the learned potential's quench.", "known_error": "It was 4% from the measured density (root mean square) in 45 oxide glasses and dense films.", "g_per_cm3": 5.02}, "thermal_conductivity": {"method": "Calculated by the harmonic theory of Allen and Feldman, in r²SCAN+rVV10 without spin, by our plane-wave PAW DFT code. That relaxed each cell's atoms again at its volume, to 0.003 eV/Å, and found its force constants by perturbation theory, at 500 eV and Γ. They were interpolated to 4×4×4 wavevectors, with the long-ranged forces of the Born charges. A mode's diffusivity sums its couplings to the others by the heat flux, and we gave that sum's delta function a Gaussian's standard deviation of 1.1 meV, which is four spacings of the lower half of the modes. The modes have Bose–Einstein statistics, and the structure is frozen at every temperature. Anharmonicity, the long free paths of sound waves, any electrons' heat and a film's interfaces are left out.", "known_error": "It usually reads low, and it failed its check on films. For about 55 bulk oxide glasses at room temperature, it gave a median 0.8 of the measured value, and 0.65 to 1.1 for eight in ten. About a quarter of those were measured as diffusivities, which we multiplied by our own heat capacities. For 19 oxide and nitride films the median was 0.8 too, but that range was 0.5 to 1.6, and it predicted the changes between one laboratory's films no better than assuming none. In–Zn and In–Ga–Zn oxides read 0.45 to 0.75, and no oxide of Hf or Zr could be checked. Other temperatures are nearly unchecked, and the cold values can be much lower still, as Si₃N₄'s was at 100 K.", "numerical_tests": "In tests on three to fourteen oxide cells each, other k-points, a higher cutoff or HSE06 moved the value at 300 K by under 2%. Twice the atoms moved Al₂O₃'s by 2%, and SiO₂'s by −1 ± 8%. VASP's force constants, with our own sum, agreed within 3% in two cells.", "at_300_k_w_per_m_k": 0.838, "its_standard_error_over_the_cells": 0.02, "by_cell_at_300_k_w_per_m_k": {"1": 0.854, "2": 0.813, "3": 0.799, "4": 0.778, "5": 0.888, "6": 0.893}, "thermal_diffusivity_at_300_k_mm2_per_s": 0.375, "by_temperature_w_per_m_k": {"100 K": 0.419, "150 K": 0.58, "200 K": 0.696, "250 K": 0.778, "300 K": 0.838, "400 K": 0.912, "500 K": 0.953, "600 K": 0.978}}, "minimum_thermal_conductivity": {"method": "Cahill and Pohl's formula, for comparison, with the speeds of sound from Voigt's averages of VASP's r²SCAN+rVV10 elastic constants. For those a learned potential proposed how the ions follow a strain.", "known_error": "For about 75 oxides and nitrides, the value at 300 K was a median 1.0 times the measured one, and 0.7 to 1.6 for eight in ten. Such cells' Young's moduli average about a fifth under the measured ones, so the speeds are probably a tenth low.", "longitudinal_and_transverse_speeds_km_per_s": [5.64, 3.0], "at_300_k_w_per_m_k": 0.98, "at_high_temperature_w_per_m_k": 1.1}, "thermodynamics": {"method": "Our harmonic sums over the same r²SCAN+rVV10 modes of our DFT code, at constant volume.", "known_error": "They weren't checked against measurements. They leave out anharmonicity, expansion, the glass transition and the configurational entropy.", "heat_capacity_j_per_g_k": {"100 K": 0.181, "150 K": 0.275, "200 K": 0.349, "250 K": 0.404, "300 K": 0.445, "400 K": 0.496, "500 K": 0.525, "600 K": 0.543}, "vibrational_entropy_at_300_k_j_per_k_and_mole_of_atoms": 19.5, "zero_point_energy_mev_per_atom": 68.6}, "vibrations": {"method": "Our sums over the same harmonic r²SCAN+rVV10 modes and Allen–Feldman diffusivities of our DFT code, with the cells pooled. A participation ratio is 1 where all atoms share a mode's energy equally.", "known_error": "They weren't checked against measurements. In four cells of various glasses, VASP's wavenumbers agreed within about 5 cm⁻¹ (root mean square). So small a cell describes the lowest band poorly, and overstates a localised mode's participation ratio.", "columns": ["per cent of the modes", "their mean diffusivity in mm²/s", "per cent of the conductivity at 300 K", "their mean participation ratio at Γ", "per cent of the infrared intensity at Γ, by the Born charges of every cell"], "by_wavenumber_per_cm": {"0 to 50": [1.3, 1.068, 5.0, 0.18, 0.1], "50 to 100": [6.6, 0.565, 13.0, 0.21, 0.9], "100 to 150": [9.7, 0.488, 16.1, 0.28, 1.7], "150 to 200": [9.4, 0.425, 13.3, 0.35, 3.4], "200 to 250": [8.7, 0.366, 10.2, 0.38, 4.6], "250 to 300": [8.2, 0.317, 8.0, 0.4, 7.8], "300 to 350": [7.7, 0.287, 6.4, 0.37, 10.2], "350 to 400": [7.0, 0.293, 5.6, 0.37, 12.7], "400 to 450": [6.7, 0.286, 4.9, 0.33, 12.0], "450 to 500": [6.9, 0.291, 4.6, 0.32, 11.7], "500 to 550": [6.3, 0.284, 3.8, 0.3, 10.5], "550 to 600": [4.7, 0.297, 2.7, 0.28, 8.0], "600 to 650": [3.7, 0.291, 1.9, 0.26, 4.4], "650 to 700": [3.9, 0.275, 1.7, 0.24, 4.1], "700 to 750": [3.7, 0.268, 1.4, 0.2, 3.1], "750 to 800": [2.9, 0.24, 0.9, 0.15, 2.7], "800 to 850": [2.0, 0.156, 0.3, 0.08, 1.6], "850 to 900": [0.6, 0.046, 0.0, 0.03, 0.4], "900 to 950": [0.1, 0.02, 0.0, 0.02, 0.1]}}, "dielectric_response": {"method": "Perturbation theory in r²SCAN+rVV10 by our DFT code, on a shifted 2×2×2 mesh, with the ions' part from the harmonic modes at Γ. One soft mode can dominate that part in a cell, so these are medians over every cell.", "known_error": "These weren't themselves checked against measurements. In 356 oxide cells both constants were a median 2% above those of a method in VASP, whose static constant erred by about 25% against measured oxides. That one was 1.6 to 1.8 times too high for five of nine films with much La or Zr, and only 0.4 to 0.6 of the four highest measured constants, those of Nb₂O₅, SrTa₂O₆, LaLuO₃ and a bismuth borate.", "electronic_dielectric_constant": 5.06, "static_dielectric_constant": 21.0, "mean_born_charges_e": {"Al": 2.82, "La": 4.21, "N": -3.11, "O": -2.52, "Sr": 2.63, "Zr": 4.61}}, "run_times": ["r²SCAN+rVV10 relaxation, perturbation theory with a field and Allen–Feldman sums in our DFT code, 6 runs (101 to 104 atoms): 545 to 702 s each on 16 vCPUs (AMD EPYC)."]}